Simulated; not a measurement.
{"formula": "Sr3MoO6", "space_group": "C2/m", "property": "band gap", "method": {"name": "HSE06, without phonons or spin–orbit coupling, but for the values that name the coupling", "program": "dft", "known_error": "In our tests on 25 oxides of early transition metals to which it gave 2 to 4 eV, HSE06 missed the measured gap, mostly an edge of absorption, by 0.4 eV on average, and was usually too wide."}, "notes": ["Coordinates of k are in the reciprocal axes of the conventional cell."], "values": {"band_gap_eV": 3.59, "gap_type": "indirect", "valence_top_at": "zone-boundary point k = (0, 0, 0.5)", "conduction_bottom_at": "zone-boundary point k = (1, 0, 0)", "least_direct_gap_eV": 3.8, "least_direct_gap_at": "zone-boundary point k = (1, 0, 0)", "band_gap_with_spin_orbit_eV": 3.59}, "structure": {"cell": {"a": 10.072, "b": 5.887, "c": 5.981, "beta": 123.44}, "sites": [["Sr", "2a", 0, 0, 0], ["Sr", "4i", 0.2442, 0, 0.7227], ["Mo", "2d", 0, 0.5, 0.5], ["O", "4i", 0.2882, 0, 0.1796], ["O", "8j", 0.064, 0.271, 0.3481]], "relaxed_in": "r²SCAN", "starting_structure": "a calculated one from the Alexandria database"}, "ground_state": {"method": "r²SCAN", "program": "dft", "energy_above_hull_meV_per_atom": 32, "band_gap_eV": 2.58, "magnetic_order": "none"}, "notes_on_the_results": {"notes": ["Spin–orbit coupling doesn't change the gap in r²SCAN on this structure, and so is taken not to change HSE06's.", "The remaining notes are on the crystal's structure and ground state.", "The crystal lies 32 meV per atom above another structure of this formula, one built by analogy with a form of Sr₃WO₆, in space group P1."]}, "run_times": {"this_property": ["HSE06 single point with band energies (10 atoms, 4×4×4 k-mesh, bands at 2 k-points): 17 s on 16 vCPUs (AMD EPYC).", "r²SCAN+SOC single point with band energies (10 atoms, 4×4×4 k-mesh, with a search for the band edges over many further k-points): 9 s on 16 vCPUs (AMD EPYC).", "Together these used 6.9 vCPU-minutes.", "Of these, the runs added for a study of the band edges with spin–orbit coupling (methods run: r²SCAN+SOC) used 2.4 vCPU-minutes.", "A calculation may also rest on runs that weren't added for it."]}}